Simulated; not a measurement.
{"formula": "Y4Ir7Sn6", "space_group": "Im-3m", "property": "electric field gradients and quadrupole couplings", "method": {"name": "r²SCAN", "program": "dft", "known_error": "These runs use's own PAW data, which differ from the ground state's."}, "notes": ["The gradients are for atoms at rest. Vzz is the tensor's principal value of largest size. A coupling is the size of eQVzz/h, for the isotope's tabulated quadrupole moment Q (Stone, IAEA, INDC(NDS)-0833, 2021). A site's number counts its element's sites in the structure's order.", "Spin–orbit coupling is left out, which can move the gradients at and beside Ir and Sn. In our tests it moved some heavy elements' by next to nothing, and Bi's in Bi₂Se₃ by over half."], "caution": "Some of these results are doubtful; see the notes after them.", "structure": {"cell": {"a": 8.73}, "sites": [["Y", "8c", 0.25, 0.25, 0.25], ["Ir", "2a", 0, 0, 0], ["Ir", "12d", 0.25, 0, 0.5], ["Sn", "12e", 0.3153, 0, 0]], "relaxed_in": "r²SCAN", "starting_structure": "a guess, made by putting other elements into a known structure and scaling its cell"}, "values": {"sites": {"Y": {"Vzz_1e21_V_per_m2": 14.4, "asymmetry": 0.0}, "Ir1": {"Vzz_1e21_V_per_m2": 0.0}, "Ir2": {"Vzz_1e21_V_per_m2": 4.69, "asymmetry": 0.0, "Vzz_axis": "along ⟨100⟩", "isotope": "191Ir", "quadrupole_coupling_size_MHz": 92.5, "highest_NQR_line_MHz": 46.2}, "Sn": {"Vzz_1e21_V_per_m2": 0.71, "asymmetry": 0.0}}}, "ground_state": {"method": "r²SCAN", "program": "dft", "energy_above_hull_meV_per_atom": 0, "magnetic_order": "none"}, "notes_on_the_results": {"notes": ["By Löwdin's projections in the DFT code, Ir2's d orbitals hold 8.14 electrons, and dxy + dx²−y² − (dxz + dyz)/2 − dz² is +0.13, with z along the axis of Vzz. These counts move charge from anions to cations, so they compare only between sites with like neighbours, and to about 0.03 electron. A positive imbalance makes Vzz more positive, but uneven p orbitals, which aren't counted, often outweigh it.", "The gradient at Ir2 is less sure than the known error says.", "At Y and Sn, a coarser mesh of k-points may change the gradient by up to a quarter, or by 0.04 × 10²¹ V/m² where it is small."]}, "run_times": {"this_property": ["r²SCAN single point with electric field gradients (17 atoms, 9×9×9 k-mesh): 27 s on 4 vCPUs (Intel Xeon).", "r²SCAN single point with electric field gradients on a coarser k-mesh as a check (17 atoms, 7×7×7 k-mesh): 36 s on 4 vCPUs (Intel Xeon).", "r²SCAN single point (17 atoms, 7×7×7 k-mesh): 41 s on 4 vCPUs (Intel Xeon).", "Together these used 6.9 vCPU-minutes."]}}